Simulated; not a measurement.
{"formula": "Y6PdTe2", "space_group": "Pnma", "property": "orbital make-up of the electronic states", "method": {"name": "r²SCAN+rVV10, with Löwdin's projections of the states", "program": "our DFT code", "known_error": "In our tests on 61 crystals, our DFT code and VASP agreed within 0.05 eV on a centre and 1 point on a share nine times in ten, but another choice of orbitals often changes a share by 10 to 60% of itself, and typically moves a centre by 0.1 eV, or by 0.3 for an early metal's d and 0.7 for a metal's p."}, "notes": ["Our DFT code projects the states on free atoms' orbitals, made orthogonal by Löwdin's method, and our own script averages over energy, so counts and shares are approximate.", "A shell's centre is the mean energy of the middle 80% of its filled states, over all its element's atoms, and its marks are the means around their 10% and 90% points. Its count includes its share of the bonds, so a formally empty shell has one too.", "Energies are from the Fermi level, and states are counted down to −12 eV, or −17 for Y 4d, Te 5s and Te 5p. A shell may have gaps between its marks, so its centre is a mean and needn't be a level. Weight in a distant band can pull a mark far out, and the centre too.", "Densities of states are of both spins, and are converged to about 5%, except beside narrow peaks and in dips. Those at the Fermi level are averaged over about 0.1 eV, so beside a steep edge they take in its tail.", "The rest of the states lies in shells that aren't named, such as most elements' outer s, or in no orbital, as between the atoms. Most metals' empty p shells aren't projected on, so their neighbours' counts and shares take in part of that weight.", "The d shell of Y is wide enough to take in part of the neighbours' states, so its weight in the filled states and at the Fermi level can be too high.", "These states are calculated without spin–orbit coupling, which would split Te 5p."], "caution": "The crystal's structure or ground state is in some doubt; see the notes after the results.", "structure": {"cell": {"a": 21.833, "b": 4.017, "c": 11.56}, "sites": [["Y", "4c", 0.0043, 0.25, 0.115], ["Y", "4c", 0.1099, 0.25, 0.7976], ["Y", "4c", 0.1584, 0.25, 0.5229], ["Y", "4c", 0.2637, 0.25, 0.2365], ["Y", "4c", 0.3586, 0.25, 0.5578], ["Y", "4c", 0.4742, 0.25, 0.8806], ["Pd", "4c", 0.4246, 0.25, 0.126], ["Te", "4c", 0.1239, 0.25, 0.2627], ["Te", "4c", 0.236, 0.25, 0.9516]], "relaxed_in": "r²SCAN+rVV10", "starting_structure": "a calculated one from the Materials Project"}, "values": {"filled_shells": {"Y 4d": {"electrons_per_atom": 2.1, "centre_eV": -1.67, "lower_mark_eV": -5.2, "upper_mark_eV": -0.3}, "Pd 4d": {"electrons_per_atom": 9.2, "centre_eV": -3.51, "lower_mark_eV": -3.8, "upper_mark_eV": -3.2}, "Te 5s": {"electrons_per_atom": 1.6, "centre_eV": -12.49, "lower_mark_eV": -12.8, "upper_mark_eV": -11.6}, "Te 5p": {"electrons_per_atom": 4.5, "centre_eV": -4.23, "lower_mark_eV": -5.3, "upper_mark_eV": -2.6}}, "states_at_the_fermi_level_per_eV_per_atom": 0.64, "mean_states_per_eV_per_atom_in_ranges_from_the_fermi_level": {"−1.5 to 0 eV": 0.75, "−0.3 to 0 eV": 0.63, "0 to 0.3 eV": 0.84, "0 to 1.5 eV": 0.91}, "shares_at_the_fermi_level_percent": {"Y 4d": 81, "Pd 4d": 2, "Te 5p": 2, "the rest": 14}, "states_at_the_fermi_level_per_eV_per_atom_of_its_element": {"Y 4d": 0.78, "Pd 4d": 0.14, "Te 5s": 0.011, "Te 5p": 0.055}}, "ground_state": {"method": "r²SCAN+rVV10", "program": "our DFT code", "energy_above_hull_meV_per_atom": 2, "magnetic_order": "ferromagnetic", "kind_of_order_is_decided_in_this_method": false}, "notes_on_the_results": {"notes": ["Within 1.5 eV of the Fermi level the density of states, per eV and atom and averaged over about 0.1 eV, is highest (1.09) at +1.20 eV. Within 1.5 eV of the Fermi level it is lowest (0.43) at −1.40 eV.", "The remaining notes are on the crystal's structure and ground state.", "The magnetic order is undecided, since a rougher run with opposed spins, which are slight within the atomic spheres, ended near or below parallel spins and wasn't followed up. DFT often gives a metal weak moments that the real one lacks, so this one's may not be real."]}, "run_times": {"this_property": ["Our DFT code, r²SCAN+rVV10 single point with density of states (36 atoms, 81 k-points, 288-point k-mesh for the density of states, spin-polarised): 11 min on 16 vCPUs (AMD EPYC)."]}}